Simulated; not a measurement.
{"formula": "SrIr4In2Ge4", "space_group": "I-42m", "property": "relaxed structure and formation energy", "method": {"name": "r²SCAN", "program": "our DFT code", "known_error": "On alloys and other crystals with few anions or none in our tests, it missed measured formation enthalpies by 0.05 eV per atom and volumes by 1.5% on average. Its competing phases and elements may have used any of our builds. Put on one zero, their energies agreed within 0.13 meV per atom in nine of ten, but about one magnetic run in fifty ended in another state."}, "notes": ["A learned potential took the relaxation's first steps, and DFT finished it. No distortion of lower symmetry was looked for, except any that an order of spins or orbitals brings, so the crystal may be unstable against one.", "The values with spin–orbit coupling rest on a further run, with no atom moved. All the others leave it out. In our tests on six compounds, our DFT code and VASP differed by 0.01 eV per atom on average in the coupling's effect on the formation energy.", "The hull is built from a list of measured and predicted phases of these elements, in the same method. Most of those were relaxed by a learned potential and then loosely by DFT, which in a few left the potential's cell as it was.", "In our tests the cohesive energies of 22 transition metals missed by 0.4 eV per atom on average, and a compound carries its elements' errors in proportion.", "The formation energy is relative to fcc Sr (ferromagnetic in r²SCAN, unlike the real metal; the moments lower that metal by about 8 meV per Sr atom), fcc Ir, tetragonal In and diamond Ge.", "Our list of phases has no other structure of this formula, so none was compared.", "In an intermetallic compound, boride, carbide or silicide of a transition metal, the gap in r²SCAN can be too wide as well as too narrow."], "caution": "Some of these results are doubtful; see the notes after them.", "structure": {"cell": {"a": 6.957, "c": 8.74}, "sites": [["Sr", "2a", 0, 0, 0], ["Ir", "8i", 0.1573, 0.1573, 0.3969], ["In", "4c", 0, 0.5, 0], ["Ge", "8i", 0.1832, 0.1832, 0.6931]], "relaxed_in": "r²SCAN", "before_relaxation": {"source": "a calculated one, made by putting other elements into a structure from the Materials Project or the Crystallography Open Database and relaxing it with the learned potential PET-OMat", "space_group": "I-42m", "cell": {"a": 7.054, "c": 8.761}, "sites": [["Sr", "2a", 0, 0, 0], ["Ir", "8i", 0.1602, 0.1602, 0.3979], ["In", "4c", 0, 0.5, 0], ["Ge", "8i", 0.1818, 0.1818, 0.6929]]}}, "values": {"formation_energy_eV_per_atom": -0.546, "energy_above_hull_meV_per_atom": 0, "cohesive_energy_eV_per_atom": 5.15, "band_gap_eV": 0.23, "gap_is_direct": false, "least_direct_gap_eV": 0.69, "density_g_per_cm3": 10.81, "volume_Å3_per_atom": 19.23, "magnetic_order": "none", "formation_energy_with_spin_orbit_eV_per_atom": -0.527, "band_gap_with_spin_orbit_eV": 0.15, "least_direct_gap_with_spin_orbit_eV": 0.62, "dimensions_of_bonding": 3, "is_polar": false, "nearest_neighbours_Å": {"Ir–Ge": 2.37, "Ir–In": 2.77, "Sr–Ge": 3.23}, "neighbours": {"Sr": "8 Ge (4 at 3.23 and 4 at 3.54 Å), 4 In at 3.48 Å and 4 Ir at 3.49 Å", "Ir": "4 Ge (1 at 2.37, 2 at 2.50 and 1 at 2.60 Å), 2 In at 2.77 Å, 3 Ir (2 at 2.84 and 1 at 3.09 Å) and 1 Sr at 3.49 Å", "In": "4 Ir at 2.77 Å, 4 Ge at 3.05 Å and 2 Sr at 3.48 Å", "Ge": "4 Ir (1 at 2.37, 2 at 2.50 and 1 at 2.60 Å), 2 In at 3.05 Å and 2 Sr at 3.23 and 3.54 Å"}, "shortest_distances_of_other_pairs_Å": {"Ge–Ge": 3.61}, "lowest_mixture_of_other_formulas": [{"formula": "SrIr2Ge2", "space_group": "I4/mmm", "share_of_atoms": 0.387, "formation_energy_eV_per_atom": -0.721, "structure_is_from": "the Materials Project"}, {"formula": "Ir4Ge5", "space_group": "P-4c2", "share_of_atoms": 0.303, "formation_energy_eV_per_atom": -0.355, "structure_is_from": "the Materials Project"}, {"formula": "IrIn3", "space_group": "Pnma", "share_of_atoms": 0.242, "formation_energy_eV_per_atom": -0.269, "structure_is_from": "the Materials Project"}, {"formula": "SrIrGe3", "space_group": "I4mm", "share_of_atoms": 0.067, "formation_energy_eV_per_atom": -0.576, "structure_is_from": "the Materials Project"}], "energy_above_that_mixture_meV_per_atom": -55}, "measured": ["Measured: band gap 0.25 eV (optical)."], "notes_on_the_results": {"notes": ["With a gap as narrow as this crystal's, r²SCAN can put the wrong valley lowest, as it does in Ge.", "The relaxed crystal is itself among the listed phases, one from OQMD.", "No moments survive from a start with parallel spins.", "The band gap is indirect, from the zone-boundary point k = (0.5, 0.5, 0) to a point near k = (0.29, 0, 0.04). The least direct gap lies at a point near k = (0.29, 0, 0.29). Here k is in the reciprocal axes of the conventional cell."]}, "run_times": {"relaxation_and_ground_state": ["The learned potential PET-MAD, first guess at the structure, which DFT may not use (11 atoms): 12 s on 4 vCPUs (Intel Xeon).", "Our DFT code, r²SCAN single point, 4 runs (11 atoms): from 7 s (6×6×6 k-mesh) to 33 s (192 k-points) on 4 vCPUs, summing to 73 s.", "Our DFT code, r²SCAN relaxation (11 atoms, 5×5×5 k-mesh, 5 steps): 21 s on 4 vCPUs (Intel Xeon 6975P-C).", "Our DFT code, r²SCAN single point with band energies, 4 runs (11 atoms, 5×5×5 k-mesh): from 9 s (bands at 6 k-points) to 52 s (bands at 59 k-points) on 4 vCPUs, summing to 86 s.", "Our DFT code, r²SCAN+SOC single point with band energies (11 atoms, 75 k-points, bands at 11 k-points): 34 s on 4 vCPUs (AMD EPYC 9R45).", "Together these used 15 vCPU-minutes."]}}